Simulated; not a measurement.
{"material": "amorphous Mg₀.₅Si₀.₅O₀.₉₁N₀.₃₉ on 4H-SiC", "family": "amorphous insulators on GaN and silicon carbide", "design": {"channel": "4H-SiC", "host": "Si", "guest": "Mg", "share": 0.5, "nitrogen": 0.3}, "what": "one cell of amorphous Mg₀.₅Si₀.₅O₀.₉₁N₀.₃₉", "formula": "Mg28N22O51Si28", "method": "Quenched from the melt with the learned potential PET-MAD, which also gave the vibrations, and relaxed with its cell in r²SCAN (our DFT code). The gap with vibrations is from one snapshot, so its difference from the gap at rest is noisy. A gap is at Γ. It passes over one filled level for every 20 anions, and up to as many empty ones that are spread over fewer than ten atoms. The optical permittivity is from r²SCAN in VASP.", "check_against_measurements": {"summary": "Barriers for holes were compared with 18 photoemission values from three groups, mostly of simple oxides on GaN. A change of insulator within one group's values was 0.63 eV off, against 1.03 eV for predicting no change, but among the metal oxides alone it was hardly better than predicting no change. Barriers for electrons failed the same check (1.6 eV off, no better than no change), and oxynitrides, the interface's own dipole and the other properties are unchecked.", "properties": {"barrier for holes": {"bar": "missed, with an error in a change of 0.63 eV, where 0.5 was allowed and predicting no change gives 1.03", "least_change_taken_as_resolved": "0.65 eV"}}, "failed": {"barrier for electrons": "an error in a change of 1.63 eV, against a bar of 0.50 and 1.60 for predicting no change"}}, "known_limit": "Against 12 measured cases on GaN and SiC, ten of this method's conduction edges were within about 0.8 eV, as often high as low. MgO's was about 3 eV too low, and that of an oxide of Al and Ti 1.5 eV too high. So a change in the barrier for electrons between insulators was no better than predicting none.", "caveats": ["By our own rule, a cell is partly crystallised if its cations' strongest Bragg peak is over half a perfect crystal's. Glassy ones have 0.15 to 0.4 of it, and some lie between.", "The hybrid's gaps of these glasses can miss those of real films by about 2 eV either way. Silica's is 9.9 eV against a measured 8.9 (Afanas'ev and Stesmans, 2000), and MgO's barriers on GaN are 2.3 eV for holes and 0.1 for electrons, against a measured 1.2 and 2.8 (Supardan and colleagues, 2019)."], "quench_ps": 13.8, "partly_crystallised": false, "density_g_cm3": 2.687, "optical_permittivity_zz": 2.85, "gap_ev": {"r2scan": 3.666, "hse06": 4.579, "dielectric_dependent_pbe0": 6.201, "dielectric_dependent_pbe0_with_vibrations": 5.841}, "cations": {"Mg": {"anions_around": 4.5, "median_bond_angstrom": 2.069}, "Si": {"anions_around": 4.0, "median_bond_angstrom": 1.672}}, "largest_force_left_ev_angstrom": 0.049, "structure_from_learned_potential": {"lattice_angstrom": [[11.738, 0.0, 0.0], [0.0, 11.738, 0.0], [0.0, 0.0, 11.738]], "sites_fractional": [["O", 0.0378, 0.5987, 0.441], ["O", 0.1872, 0.1835, 0.2156], ["O", 0.3818, 0.6283, 0.5284], ["O", 0.8213, 0.4789, 0.5292], ["Mg", 0.9422, 0.0531, 0.0908], ["O", 0.2141, 0.5004, 0.6106], ["O", 0.4639, 0.9018, 0.2008], ["Si", 0.1583, 0.3652, 0.9593], ["O", 0.3201, 0.0553, 0.1044], ["Mg", 0.9299, 0.7232, 0.4152], ["Si", 0.7914, 0.2501, 0.9655], ["Si", 0.9731, 0.6615, 0.1243], ["Si", 0.7563, 0.4142, 0.079], ["Mg", 0.1434, 0.673, 0.2926], ["Mg", 0.8118, 0.447, 0.6946], ["Mg", 0.5936, 0.8898, 0.3151], ["N", 0.8361, 0.3954, 0.9502], ["O", 0.1324, 0.0817, 0.8375], ["Mg", 0.1512, 0.6506, 0.5483], ["Mg", 0.5464, 0.437, 0.6475], ["O", 0.7722, 0.9258, 0.2715], ["O", 0.0415, 0.3693, 0.2996], ["O", 0.2914, 0.6302, 0.2387], ["N", 0.2206, 0.2377, 0.9747], ["Mg", 0.1212, 0.0143, 0.2428], ["Si", 0.3681, 0.9952, 0.2246], ["O", 0.7373, 0.9096, 0.5625], ["Si", 0.416, 0.5847, 0.2287], ["O", 0.7273, 0.1898, 0.8512], ["O", 0.8193, 0.0785, 0.4414], ["N", 0.7198, 0.1251, 0.637], ["Mg", 0.5824, 0.3187, 0.8812], ["O", 0.5902, 0.554, 0.5137], ["O", 0.6034, 0.6616, 0.9164], ["Si", 0.3432, 0.2697, 0.5494], ["Si", 0.5015, 0.6615, 0.4646], ["O", 0.0947, 0.9753, 0.0667], ["N", 0.062, 0.4046, 0.0624], ["N", 0.4909, 0.4561, 0.9644], ["O", 0.2573, 0.2653, 0.4412], ["Mg", 0.3362, 0.2661, 0.3006], ["Si", 0.0402, 0.0224, 0.7584], ["O", 0.0602, 0.4241, 0.8589], ["O", 0.6058, 0.959, 0.8416], ["N", 0.8419, 0.9091, 0.0439], ["O", 0.8568, 0.4105, 0.1766], ["Mg", 0.0267, 0.9493, 0.541], ["O", 0.8281, 0.5808, 0.7846], ["Si", 0.7083, 0.0411, 0.5216], ["N", 0.933, 0.5963, 0.004], ["N", 0.0299, 0.8128, 0.9064], ["O", 0.2594, 0.4535, 0.8991], ["Si", 0.5011, 0.1389, 0.4125], ["O", 0.263, 0.9239, 0.2842], ["Si", 0.808, 0.7093, 0.7421], ["O", 0.0001, 0.0898, 0.644], ["O", 0.6631, 0.7905, 0.1436], ["Mg", 0.5138, 0.3485, 0.1169], ["O", 0.5277, 0.2593, 0.3535], ["N", 0.6842, 0.7202, 0.6732], ["Mg", 0.2665, 0.8412, 0.6796], ["Mg", 0.5266, 0.6919, 0.7609], ["Si", 0.0599, 0.7827, 0.7596], ["O", 0.4197, 0.3063, 0.8224], ["N", 0.7634, 0.6946, 0.4423], ["O", 0.378, 0.2649, 0.1412], ["Mg", 0.6385, 0.8316, 0.968], ["Mg", 0.2953, 0.1846, 0.8109], ["O", 0.8915, 0.1727, 0.0029], ["N", 0.4174, 0.396, 0.5437], ["Mg", 0.1396, 0.1729, 0.5462], ["Si", 0.1118, 0.8374, 0.0324], ["O", 0.3205, 0.9009, 0.5253], ["Si", 0.7318, 0.5545, 0.4585], ["N", 0.9611, 0.0717, 0.2581], ["Si", 0.6904, 0.7778, 0.541], ["Si", 0.7353, 0.2464, 0.7152], ["O", 0.246, 0.8384, 0.9984], ["Mg", 0.9952, 0.432, 0.4518], ["Mg", 0.4764, 0.9253, 0.5598], ["Mg", 0.232, 0.0064, 0.954], ["N", 0.5557, 0.7916, 0.4831], ["O", 0.932, 0.8885, 0.4177], ["O", 0.8644, 0.2906, 0.6924], ["N", 0.6596, 0.364, 0.7321], ["Si", 0.268, 0.194, 0.1025], ["O", 0.0113, 0.5656, 0.2196], ["O", 0.93, 0.758, 0.6955], ["Mg", 0.1678, 0.5331, 0.7716], ["Si", 0.8816, 0.9944, 0.3424], ["O", 0.4707, 0.8446, 0.9509], ["Mg", 0.7413, 0.0284, 0.783], ["Si", 0.3503, 0.5097, 0.6066], ["O", 0.7945, 0.7858, 0.867], ["N", 0.6791, 0.5366, 0.0863], ["O", 0.4052, 0.0923, 0.3161], ["Si", 0.4685, 0.9313, 0.8432], ["N", 0.0998, 0.906, 0.6961], ["Si", 0.9963, 0.4288, 0.1894], ["N", 0.1627, 0.6937, 0.7215], ["O", 0.4501, 0.4519, 0.2429], ["N", 0.0762, 0.7565, 0.1429], ["O", 0.1611, 0.786, 0.4299], ["O", 0.4678, 0.6391, 0.1056], ["O", 0.4391, 0.8529, 0.726], ["N", 0.1398, 0.0294, 0.4383], ["O", 0.6937, 0.4969, 0.3389], ["Mg", 0.7022, 0.6295, 0.2323], ["Mg", 0.542, 0.4188, 0.3842], ["Mg", 0.0535, 0.2089, 0.332], ["O", 0.3727, 0.0311, 0.8507], ["Si", 0.2218, 0.9142, 0.4281], ["N", 0.588, 0.0282, 0.4408], ["N", 0.4188, 0.5331, 0.7395], ["O", 0.5007, 0.645, 0.3259], ["O", 0.4359, 0.162, 0.5338], ["O", 0.0135, 0.2672, 0.4867], ["N", 0.6746, 0.2951, 0.0501], ["O", 0.9074, 0.9829, 0.825], ["O", 0.2611, 0.2302, 0.6544], ["Mg", 0.8963, 0.191, 0.5654], ["Mg", 0.3847, 0.7921, 0.0784], ["O", 0.8578, 0.7199, 0.1972], ["Si", 0.5571, 0.5716, 0.0139], ["Mg", 0.774, 0.5991, 0.9399], ["Si", 0.3959, 0.4395, 0.8559], ["Si", 0.9665, 0.4621, 0.9627], ["Si", 0.898, 0.8719, 0.9175], ["Si", 0.7909, 0.8417, 0.1586]]}, "structure_after_r2scan": {"lattice_angstrom": [[11.669, -0.08, 0.171], [-0.08, 11.866, 0.008], [0.171, 0.008, 11.569]], "sites_fractional": [["O", 0.0482, 0.5934, 0.4504], ["O", 0.1569, 0.1845, 0.2043], ["O", 0.3811, 0.6344, 0.542], ["O", 0.8164, 0.483, 0.5285], ["Mg", 0.9489, 0.051, 0.0887], ["O", 0.2231, 0.4959, 0.618], ["O", 0.4682, 0.9065, 0.1714], ["Si", 0.1578, 0.3645, 0.9591], ["O", 0.3221, 0.0742, 0.102], ["Mg", 0.9461, 0.7258, 0.4653], ["Si", 0.7948, 0.245, 0.9749], ["Si", 0.9767, 0.6597, 0.1168], ["Si", 0.7533, 0.4055, 0.0913], ["Mg", 0.1365, 0.6567, 0.2947], ["Mg", 0.7939, 0.4493, 0.6928], ["Mg", 0.5919, 0.8885, 0.3054], ["N", 0.8344, 0.3905, 0.9576], ["O", 0.1403, 0.0798, 0.8339], ["Mg", 0.1757, 0.6447, 0.5444], ["Mg", 0.5093, 0.3657, 0.6813], ["O", 0.771, 0.9172, 0.2764], ["O", 0.0596, 0.3799, 0.2963], ["O", 0.2715, 0.5486, 0.2592], ["N", 0.2225, 0.2412, 0.9739], ["Mg", 0.1229, 0.0199, 0.2471], ["Si", 0.3774, 0.0013, 0.2092], ["O", 0.7264, 0.9162, 0.5746], ["Si", 0.4079, 0.5683, 0.2383], ["O", 0.7401, 0.182, 0.859], ["O", 0.8219, 0.0734, 0.446], ["N", 0.7201, 0.13, 0.6407], ["Mg", 0.579, 0.3164, 0.9076], ["O", 0.5876, 0.5662, 0.5018], ["O", 0.6071, 0.65, 0.9294], ["Si", 0.3373, 0.2791, 0.5294], ["Si", 0.4972, 0.668, 0.4634], ["O", 0.0975, 0.9675, 0.0681], ["N", 0.061, 0.4063, 0.0633], ["N", 0.4868, 0.4486, 0.9737], ["O", 0.248, 0.2877, 0.4271], ["Mg", 0.2409, 0.3703, 0.2849], ["Si", 0.0462, 0.024, 0.7545], ["O", 0.0617, 0.4176, 0.8561], ["O", 0.6085, 0.9627, 0.8496], ["N", 0.8415, 0.9163, 0.0412], ["O", 0.8569, 0.3966, 0.1874], ["Mg", 0.0305, 0.9593, 0.5377], ["O", 0.8211, 0.5813, 0.7822], ["Si", 0.7051, 0.0448, 0.5256], ["N", 0.935, 0.5902, 0.9989], ["N", 0.0313, 0.8127, 0.9036], ["O", 0.2572, 0.4589, 0.907], ["Si", 0.5128, 0.1466, 0.3944], ["O", 0.2729, 0.9289, 0.2735], ["Si", 0.8046, 0.7097, 0.7415], ["O", 0.007, 0.0965, 0.6429], ["O", 0.6629, 0.7888, 0.1437], ["Mg", 0.5164, 0.3102, 0.1776], ["O", 0.568, 0.2612, 0.3391], ["N", 0.6774, 0.7259, 0.6811], ["Mg", 0.2705, 0.8475, 0.6706], ["Mg", 0.5267, 0.68, 0.7776], ["Si", 0.0618, 0.7832, 0.7535], ["O", 0.4151, 0.3096, 0.8183], ["N", 0.7761, 0.7027, 0.4576], ["O", 0.3477, 0.2931, 0.167], ["Mg", 0.6395, 0.8246, 0.96], ["Mg", 0.2904, 0.1835, 0.8026], ["O", 0.9003, 0.1783, 0.014], ["N", 0.4217, 0.3988, 0.541], ["Mg", 0.1382, 0.1777, 0.5261], ["Si", 0.119, 0.8341, 0.0275], ["O", 0.3259, 0.896, 0.5103], ["Si", 0.7333, 0.567, 0.4598], ["N", 0.9567, 0.0628, 0.2579], ["Si", 0.6884, 0.7828, 0.5459], ["Si", 0.737, 0.2459, 0.7263], ["O", 0.2539, 0.8445, 0.9894], ["Mg", 0.9879, 0.4338, 0.4589], ["Mg", 0.4797, 0.9292, 0.5467], ["Mg", 0.2363, 0.0134, 0.9576], ["N", 0.5613, 0.7943, 0.4731], ["O", 0.9337, 0.8866, 0.426], ["O", 0.8627, 0.2988, 0.6915], ["N", 0.6536, 0.3554, 0.7486], ["Si", 0.2596, 0.2052, 0.1098], ["O", 0.996, 0.5669, 0.2224], ["O", 0.9311, 0.7532, 0.687], ["Mg", 0.1712, 0.5385, 0.7754], ["Si", 0.8795, 0.9853, 0.347], ["O", 0.4723, 0.8179, 0.9157], ["Mg", 0.7453, 0.0254, 0.7811], ["Si", 0.3607, 0.5109, 0.614], ["O", 0.7971, 0.7879, 0.8662], ["N", 0.6791, 0.5273, 0.0933], ["O", 0.4345, 0.0934, 0.2912], ["Si", 0.4721, 0.9329, 0.833], ["N", 0.1001, 0.9074, 0.6895], ["Si", 0.9934, 0.4325, 0.1908], ["N", 0.1678, 0.6974, 0.7168], ["O", 0.4773, 0.4551, 0.2564], ["N", 0.0931, 0.7399, 0.1327], ["O", 0.1664, 0.7818, 0.417], ["O", 0.4523, 0.6302, 0.1117], ["O", 0.44, 0.8777, 0.7071], ["N", 0.1479, 0.0263, 0.4318], ["O", 0.7063, 0.5113, 0.3363], ["Mg", 0.7162, 0.632, 0.2243], ["Mg", 0.5557, 0.4182, 0.3995], ["Mg", 0.0219, 0.2128, 0.3129], ["O", 0.381, 0.0335, 0.8578], ["Si", 0.2265, 0.911, 0.417], ["N", 0.5897, 0.035, 0.4401], ["N", 0.4215, 0.5289, 0.7481], ["O", 0.4599, 0.6605, 0.3287], ["O", 0.432, 0.1781, 0.5064], ["O", 0.002, 0.2658, 0.4736], ["N", 0.6739, 0.2848, 0.0632], ["O", 0.9127, 0.9839, 0.822], ["O", 0.2615, 0.2286, 0.6397], ["Mg", 0.8935, 0.1901, 0.5702], ["Mg", 0.3924, 0.7916, 0.0617], ["O", 0.8613, 0.725, 0.1795], ["Si", 0.5538, 0.5597, 0.027], ["Mg", 0.7719, 0.5852, 0.9426], ["Si", 0.3945, 0.4407, 0.866], ["Si", 0.9662, 0.457, 0.9609], ["Si", 0.9009, 0.8739, 0.9157], ["Si", 0.7914, 0.8438, 0.1551]]}, "run_times": ["r²SCAN and HSE06 on the channel's crystal in our DFT code (8 atoms): 8 s on 16 vCPUs (Intel Xeon).", "melt, quench and vibrations of the glass with PET-MAD, 6 runs (129 atoms): 1,989 to 4,084 s each on 4 vCPUs (AMD EPYC).", "r²SCAN relaxation of the glass in our DFT code, 6 runs (129 atoms): 101 to 520 s each on 16 vCPUs (AMD EPYC, Intel Xeon).", "levels of the glass in our DFT code, once with HSE06 and twice with dielectric-dependent PBE0, 6 runs (129 atoms): 189 to 385 s each on 16 vCPUs (AMD EPYC, Intel Xeon).", "melt and quench of the insulator on the channel with PET-MAD, 10 runs (298 atoms): 1,140 to 3,279 s each on 16 vCPUs (AMD EPYC).", "r²SCAN relaxation of the stack in our DFT code, 10 runs (394 atoms): 217 to 723 s each on 16 vCPUs (AMD EPYC)."]}